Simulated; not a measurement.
{"material": "amorphous La₅₀Ta₅₀ oxide", "family": "optical oxide films and glasses", "design": {"base": "La", "second": "Ta", "second_percent": 50, "third": null, "third_percent": 0, "fourth": null, "fourth_percent": 0}, "nominal_atomic_percent": {"La": 16.67, "O": 66.67, "Ta": 16.67}, "method": "One cell of this glass, which learned potentials quenched from the melt and DFT then relaxed. One cell's values scatter about the glass's. Springs kept the hot anions from pairing. So fast a quench leaves more disorder than a real glass has, and the composition may really crystallise or unmix. VASP then calculated the cells in r²SCAN+rVV10 at one k-point, without spin. A cell counts as relaxed if no force is over 0.15 eV/Å. A learned potential proposes how the ions follow a strain or a field, and directions in which it slides are pinned. That can leave one cell's modulus a fifth too high. The moduli are Voigt's averages, an upper bound. Neighbours are counted within 1.32 times the cation's usual distance to its three nearest anions, and their means are over the cations. The mean bond length averages each kind of bond's median. The formation energy is from the elements' crystals and molecules, whose runs had their own cutoff and k-meshes, with no correction. The electrons' responses are plain r²SCAN's. The spectrum is of independent electrons on a finer mesh, with the empty bands raised by HSE06's shift. Tauc's line is fitted where α is 30,000 to 200,000 per cm, and no gap is given where it ends well below the cells' lowest transitions. The index is at 633 nm, from ε∞ in a finite field, with that spectrum's dispersion.", "check_against_measurements": {"summary": "Against measurements on dense films and bulk glasses of oxides and oxynitrides, this method's mean error, and its root-mean-square error in a change, were: density 1% low and 5% (45 cases); Young's modulus 18% low and 21% (29 cases); index 1% high and 3% (34 cases); dielectric constant κ 3% low and 37% (76 cases); Tauc gap 13% low and 23% (31 cases, and 1 with no value). Over amorphous materials of all sorts, they were 1% high and 2% for 50 bond lengths, and 1% high and 13% for 53 coordination numbers. No formation energy or thermal conductivity was compared.", "properties": {"density": {"bar": "met", "least_change_taken_as_resolved": "12%"}, "Young's modulus": {"bar": "missed, with an error in a change of 21% (23% among films), against a bar of 11% and 64% for predicting no change", "least_change_taken_as_resolved": "26%"}, "refractive index": {"bar": "missed, with an error in a change of 4.1% among films, against a bar of 3.5% and 19% for predicting no change", "least_change_taken_as_resolved": "7%"}, "dielectric constant κ": {"bar": "missed, with an error in a change of 37% (45% among films), against a bar of 15% and 90% for predicting no change", "least_change_taken_as_resolved": "57%"}, "Tauc gap": {"bar": "missed, with an error in a change of 23%, against a bar of 9% and 39% for predicting no change", "least_change_taken_as_resolved": "26%"}, "mean bond length": {"bar": "missed, with an error in a change of 2.7% among films, against a bar of 2% and 22% for predicting no change", "least_change_taken_as_resolved": "4%"}, "mean coordination number": {"bar": "missed, with an error in a change of 13% (15% among films), against a bar of 10% and 69% for predicting no change", "least_change_taken_as_resolved": "17%"}}}, "known_limit": "In the comparison with measurements, five of nine films with much La or Zr had a calculated κ of 1.6 to 1.8 times the measured one, though two of LaLuO₃ had a third too little. So a rise in κ that comes from adding either may not be real.", "atoms_in_the_cell": {"La": 17, "O": 68, "Ta": 17}, "density_g_per_cm3": 7.309, "youngs_modulus_gpa": 90.62, "mean_coordination": 6.735, "mean_bond_length_angstrom": 2.273, "formation_energy_ev_per_atom": -3.458, "bulk_modulus_gpa": 80.66, "shear_modulus_gpa": 34.515, "failures": [], "structure_from_the_learned_potential": {"cubic_cell_side_angstrom": 11.594, "positions_angstrom": {"La": [[3.486, 6.073, 10.504], [8.723, 8.049, 7.801], [5.786, 10.695, 2.298], [11.253, 4.737, 5.789], [7.158, 10.868, 5.888], [11.21, 9.174, 0.352], [8.6, 1.912, 0.456], [2.037, 0.134, 2.477], [5.836, 5.586, 2.489], [11.03, 0.47, 9.284], [8.808, 4.084, 8.618], [3.559, 1.659, 10.712], [8.055, 6.743, 11.334], [10.677, 5.712, 2.266], [3.166, 5.629, 6.667], [8.699, 2.452, 4.299], [2.749, 1.049, 6.811]], "O": [[10.391, 3.963, 3.948], [0.479, 4.226, 10.563], [0.334, 0.078, 6.969], [3.949, 9.374, 9.531], [7.144, 6.473, 4.434], [9.609, 8.923, 2.348], [1.798, 4.991, 4.519], [1.695, 2.259, 3.653], [1.472, 3.411, 6.786], [1.225, 4.419, 1.666], [5.965, 1.817, 10.867], [4.359, 1.056, 2.671], [6.357, 8.946, 7.417], [9.193, 6.232, 9.381], [3.824, 11.122, 0.274], [4.307, 2.066, 5.426], [3.663, 9.584, 2.925], [1.656, 1.869, 9.151], [3.481, 8.062, 0.41], [8.349, 1.084, 9.736], [11.182, 9.934, 4.415], [10.836, 1.704, 11.179], [11.043, 8.825, 6.646], [7.825, 8.795, 10.018], [4.276, 6.962, 8.421], [3.594, 6.475, 2.567], [2.456, 11.18, 4.847], [8.417, 6.561, 2.187], [7.856, 10.223, 3.389], [1.374, 7.098, 10.383], [10.801, 8.274, 9.29], [6.466, 11.117, 9.053], [4.511, 1.393, 8.475], [9.278, 10.643, 7.525], [1.054, 6.83, 6.254], [10.483, 6.733, 0.027], [1.752, 9.637, 1.174], [8.108, 4.211, 10.94], [1.335, 10.462, 10.329], [5.899, 5.757, 11.573], [3.741, 10.333, 6.935], [2.538, 4.729, 8.791], [11.405, 5.318, 8.282], [10.652, 6.821, 4.442], [0.844, 7.38, 2.079], [1.978, 8.458, 4.238], [11.213, 11.046, 1.938], [8.417, 8.675, 5.28], [1.758, 1.88, 0.781], [4.177, 3.801, 3.022], [3.871, 8.013, 6.075], [6.546, 3.434, 9.042], [6.667, 1.029, 4.05], [4.203, 3.857, 11.021], [6.648, 3.738, 4.145], [9.776, 10.65, 10.701], [6.404, 8.258, 2.555], [9.529, 0.151, 4.986], [5.309, 10.206, 4.701], [9.09, 0.868, 2.491], [10.795, 2.739, 8.33], [7.536, 6.088, 7.301], [5.238, 4.894, 6.131], [10.289, 3.523, 1.287], [7.278, 11.06, 0.384], [6.554, 3.406, 1.33], [8.588, 4.021, 6.123], [7.161, 1.416, 7.053]], "Ta": [[8.041, 8.133, 3.431], [0.286, 8.02, 5.096], [2.593, 7.999, 2.223], [11.244, 6.598, 9.813], [7.018, 5.168, 5.775], [9.78, 10.789, 3.114], [3.552, 9.654, 4.985], [2.884, 9.741, 11.082], [0.277, 3.043, 0.405], [10.613, 10.663, 6.214], [7.89, 10.684, 10.299], [6.401, 1.466, 8.746], [2.279, 3.896, 3.144], [4.583, 8.735, 7.8], [5.226, 2.247, 3.884], [0.973, 3.586, 8.616], [6.158, 3.789, 11.115]]}}, "structure_relaxed_by_dft": {"cubic_cell_side_angstrom": 11.402, "positions_angstrom": {"La": [[3.438, 5.734, 10.418], [8.78, 7.909, 7.717], [5.627, 10.357, 2.164], [10.889, 4.374, 5.727], [6.879, 10.544, 5.879], [10.681, 9.182, 0.244], [8.732, 1.813, 0.456], [1.851, 11.312, 2.349], [5.671, 5.708, 2.568], [11.068, 0.638, 9.025], [8.846, 3.932, 8.681], [3.582, 1.143, 10.542], [7.862, 6.599, 11.277], [10.474, 5.414, 2.358], [3.034, 5.612, 6.057], [8.188, 2.264, 4.469], [2.899, 1.309, 6.421]], "O": [[9.836, 3.791, 3.92], [0.976, 4.539, 10.354], [0.541, 0.069, 6.795], [3.666, 9.423, 9.38], [6.986, 6.485, 4.516], [9.465, 8.782, 2.313], [1.488, 4.669, 4.28], [1.261, 1.965, 3.292], [1.738, 3.433, 6.571], [1.42, 4.3, 1.538], [5.896, 1.609, 10.625], [4.125, 1.142, 2.008], [6.475, 8.735, 7.421], [9.207, 6.09, 9.485], [3.564, 10.456, 0.416], [3.68, 2.629, 4.425], [3.471, 9.43, 2.916], [1.748, 2.023, 9.019], [3.399, 7.526, 0.794], [8.176, 1.266, 9.332], [11.032, 9.834, 4.256], [10.591, 2.503, 10.332], [10.908, 8.634, 6.462], [8.054, 8.771, 9.995], [4.741, 7.005, 8.878], [3.645, 6.589, 3.481], [2.708, 11.168, 4.706], [8.287, 6.286, 2.148], [7.692, 10.025, 3.356], [1.576, 7.382, 10.252], [10.734, 8.189, 9.24], [6.356, 10.969, 8.759], [4.414, 1.47, 8.247], [9.31, 10.525, 7.579], [0.723, 6.447, 5.894], [10.533, 6.635, 0.188], [1.408, 9.055, 1.255], [7.962, 3.991, 11.002], [1.153, 10.303, 10.311], [5.75, 5.475, 0.081], [4.213, 10.395, 6.725], [2.564, 5.039, 8.329], [11.205, 5.294, 8.212], [9.903, 6.854, 4.297], [0.769, 7.087, 2.934], [1.967, 8.484, 4.573], [10.843, 11.03, 1.787], [8.346, 8.684, 5.299], [1.546, 1.575, 0.438], [4.015, 3.981, 2.36], [3.716, 7.937, 6.43], [6.429, 3.46, 8.968], [6.119, 0.965, 3.856], [4.081, 3.5, 10.762], [6.382, 3.811, 4.099], [9.633, 11.034, 10.609], [6.481, 8.038, 2.318], [9.35, 0.139, 4.982], [5.357, 9.508, 4.491], [8.709, 0.913, 2.568], [10.846, 2.834, 7.69], [7.6, 5.992, 7.308], [5.166, 4.839, 6.352], [10.422, 3.224, 1.335], [7.133, 10.877, 0.282], [6.303, 2.959, 1.495], [8.345, 3.838, 6.23], [6.901, 1.455, 6.69]], "Ta": [[8.04, 7.94, 3.489], [0.125, 7.769, 4.766], [2.556, 7.785, 2.518], [11.217, 6.51, 9.788], [6.893, 5.094, 5.828], [9.534, 10.676, 3.116], [3.588, 9.527, 5.087], [2.504, 9.155, 10.907], [0.515, 3.11, 0.232], [10.536, 10.476, 6.138], [7.807, 10.653, 10.003], [6.304, 1.559, 8.457], [2.26, 3.5, 3.128], [4.695, 8.589, 7.957], [5.111, 2.367, 3.067], [1.144, 3.72, 8.384], [6.005, 3.527, 11.008]]}}, "run_times": ["melt and quench on the learned potential PET-MAD-S 1.6, 4 runs (102 atoms): 7,654 to 8,829 s each on 4 vCPUs (AMD EPYC).", "r²SCAN+rVV10 relaxation in VASP, 6 runs (102 atoms): 805 to 7,633 s each on 16 vCPUs (AMD EPYC, Intel Xeon).", "r²SCAN response to a field in VASP, 4 runs (102 atoms): 2,048 to 4,645 s each on 16 vCPUs (AMD EPYC, Intel Xeon).", "r²SCAN+rVV10 force constants in VASP, 4 runs (102 atoms): 1,129 to 1,712 s each on 16 vCPUs (AMD EPYC, Intel Xeon).", "r²SCAN+rVV10 elastic constants in VASP, 6 runs (102 atoms): 863 to 3,049 s each on 16 vCPUs (AMD EPYC, Intel Xeon).", "HSE06 levels in VASP, 4 runs (102 atoms): 391 to 412 s each on 16 vCPUs (AMD EPYC, Intel Xeon).", "r²SCAN optical spectrum in VASP, 4 runs (102 atoms): 1,041 to 1,509 s each on 16 vCPUs (AMD EPYC, Intel Xeon).", "melt and quench on the learned potential PET-MAD-S 1.6 (with VASP's single points, to correct its pressure), 2 runs (102 atoms): 9,979 to 10,361 s each on 4 vCPUs (AMD EPYC)."]}